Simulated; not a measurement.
{"formula": "K2PuCl5", "space_group": "Pnma", "property": "effective masses", "method": {"name": "r²SCAN+rVV10 without spin–orbit coupling or phonons, as the bare bands' conductivity masses, averaged over each edge's carriers at 300 K", "program": "The DFT code and BoltzTraP2 26.3.1"}, "notes": ["A carrier's mass is the harmonic mean over directions.", "The distance to the next band is the least at one k-point, among the states within 0.1 eV of the edge.", "A density-of-states mass is that of one band with both spins which would hold as many carriers.", "Spin–orbit coupling splits a degenerate valence top, and can make the holes' density-of-states mass lighter.", "The moments are held in their order, which a real crystal may have lost at 300 K. Another order, even of nearly the same energy, can halve or double a heavy mass.", "Values are capped at 50 mₑ. A heavier mass is only rough, and the interpolation's noise can make it far too light.", "In reality an actinide's 5f bands are much changed by spin–orbit coupling and by correlation, which are left out, so the figures for any edge that is made of them are only a rough guide.", "Coordinates of k are in the reciprocal axes of the conventional cell.", "The remaining notes are on the crystal's structure and ground state.", "A partly filled 5f shell has several states in r²SCAN, and a calculation can end in one that is up to 0.1 eV per atom above the lowest, with another gap and another ranking of the magnetic orders.", "r²SCAN puts the filled 5f levels of plutonium too high and the empty ones too low, so the real gap may be much wider than r²SCAN's, as it was by 1.5 to 2 eV in our tests of three dioxides.", "With spin–orbit coupling a gap in r²SCAN+rVV10 is usually too narrow, so it needn't be nearer the real one than the gap without.", "r²SCAN+rVV10 can choose the wrong magnetic order, or give one to a crystal that really has none."], "caution": "Some of these results are doubtful; see the notes after them.", "structure": {"cell": {"a": 12.495, "b": 8.747, "c": 7.839}, "sites": [["K", "8d", 0.1699, 0.0065, 0.0574], ["Pu", "4c", 0.0041, 0.25, 0.5703], ["Cl", "4c", 0.0063, 0.25, 0.928], ["Cl", "4c", 0.1851, 0.25, 0.3736], ["Cl", "4c", 0.2921, 0.25, 0.8376], ["Cl", "8d", 0.0778, 0.5413, 0.6706]], "relaxed_in": "r²SCAN+rVV10", "starting_structure": "a measured one from the Crystallography Open Database"}, "values": {"electron_mass_mₑ": 7.8, "electron_masses_by_direction_mₑ": {"along b": 2.6, "along c": "over 50", "along a": "over 50"}, "electron_density_of_states_mass_mₑ": 8.8, "effective_density_of_conduction_states_at_300_K_per_cm3": 6.6e+20, "conduction_bottom_at": "Γ", "distance_to_the_next_conduction_band_of_its_spin_eV": 0.0, "distance_to_the_conduction_bottom_of_the_other_spin_eV": 1.61, "hole_mass_mₑ": "over 50", "hole_masses_by_direction_mₑ": {"along b": "over 50", "along a": "over 50", "along c": "over 50"}, "hole_density_of_states_mass_mₑ": 23, "effective_density_of_valence_states_at_300_K_per_cm3": 2.8e+21, "valence_top_at": "zone-boundary point k = (0, 0.5, 0.5)", "distance_to_the_next_valence_band_of_its_spin_eV": 0.0, "distance_to_the_valence_top_of_the_other_spin_eV": 2.06}, "ground_state": {"method": "r²SCAN+rVV10", "program": "dft", "energy_above_hull_meV_per_atom": 0, "magnetic_order": "ferromagnetic", "kind_of_order_is_decided_in_this_method": false}, "notes_on_the_results": {"notes": ["Electrons, whose edge lies at Γ: 2.62 mₑ along b, 770 along c and 14000 along a, with a harmonic mean of 7.83. Their density-of-states mass, that of one band with both spins which would hold as many carriers as all their valleys do, is 8.80 mₑ. Two bands of one spin meet at the edge. The other spin's edge lies about 1.61 eV higher.", "The valence band comes within 0.02 eV of its top at Γ too.", "Holes, whose edge lies at the zone-boundary point k = (0, 0.5, 0.5): 92 mₑ along b, 360 along a and 640 along c, with a harmonic mean of 200. Their band comes within 0.02 eV of that edge at Γ, where the gap counts as direct. Their density-of-states mass, that of one band with both spins which would hold as many carriers as all their valleys do, is 23.3 mₑ. Two bands of one spin meet at the edge. The other spin's edge lies about 2.06 eV lower.", "The gap of these bands, 0.93 eV, is well under HSE06's, 3.43, so their edges may be other states than the real ones, or have other shapes.", "The remaining notes are on the crystal's structure and ground state.", "The ground state's moments on plutonium are the spins alone, without the orbital moments that spin–orbit coupling brings. The real moments on plutonium, and their order, may be quite different, or they may vanish.", "The magnetic order is undecided, since the lowest states are too close to rank with confidence.", "The ground state's band edges weren't searched for again with spin–orbit coupling, so its gap with that may be too wide."], "on_the_method": {"known_error": "We have no test on magnets or on bands as narrow as its electrons' and holes', whose masses depend strongly on the functional, and whose real carriers often hop as small polarons."}}, "run_times": {"this_property": ["r²SCAN+rVV10 single point with band energies, 7 runs (32 atoms, 64 k-points, spin-polarised): from 2.4 min (bands at 2 k-points) to 6.4 min (bands at 160 k-points) on 16 vCPUs (AMD EPYC), summing to 33 min.", "BoltzTraP2, band interpolation and Boltzmann transport (32 atoms, 20 bands, 100 irreducible k-points): 4 s on 4 vCPUs (AMD EPYC).", "Together these used 8.8 vCPU-hours."]}}